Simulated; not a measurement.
{"conductor": "OsSi (CsCl type)", "space_group": "Pm-3m (221)", "shape": "a free-standing (111) film with both faces ending in Si", "atoms_in_the_bare_cut's_repeat": "Os6Si7", "nominal_thickness_nm_at_r²SCAN's_lattice": 1.1, "series": ["The (111) films of OsSi (CsCl type) with both faces ending in Si", "Conductors' bare films of about 1.15 nm in thickness"], "about": "The ballistic conductance counts the channels that are open along the current, with the atoms at rest. It's the most that this perfect periodic structure could pass, with ideal contacts, and isn't a resistivity: a real line conducts far less once it's longer than a mean free path, and roughness can scatter its surface's states most.", "method": "Plane-wave PAW DFT in VASP, in r²SCAN, PBEsol, RPBE and PBEsol+SOC, at 450 eV, with the datasets Si and Os, about 15 Å of vacuum and no dipole correction. The structure is r²SCAN's, and in PBEsol and RPBE it's scaled evenly to that method's own bulk volume, without being relaxed again. PBEsol+SOC adds spin–orbit coupling to PBEsol's converged potential, without further self-consistency. The self-consistent run, which gives the work function, has a Gaussian smearing of 0.06 eV, and k-points that span 60 Å or more. In its fixed potential we took the bands and their slopes at 520 k-points in r²SCAN, on a mesh that is 3 times as fine near the Fermi level. Our own script then continued each level linearly across its cell of that mesh, found the chemical potential at 300 K, and averaged the number of open channels over the electrons' energies. The bulk's values are calculated likewise, along the same direction. The nominal thickness is that of a layer that holds the conductor's atoms at the bulk's mean volume for an atom. The excess energy is at 0 K, over as much of the bulk crystal as its atoms make, with the rest as diamond Si. That is a lower bound, as the conductor may form a richer compound before it can stand beside that element. 1 fΩ m² is 10⁻¹⁵ Ω m², and one quantum is 77.5 µS.", "structure_found_by": "It's a flat cut through the crystal. It keeps r²SCAN's bulk lattice along its plane, in the shortest repeat. PBEsol relaxed all its atoms, both as cut and from a shaken start with no symmetry. The shaken one ended no lower, to within 6 meV, so r²SCAN then relaxed the other. Longer repeats and other packings weren't searched, so it needn't be the lowest form, and a real film might reconstruct or break up. r²SCAN's relaxation has 0.1 eV of smearing, and k-points that span 40 Å or more. With those it also tried a start with parallel moments and one with mixed signs. No moment of 0.1 μB stayed that lowers the cell by 3 meV, so the final runs start with no spin.", "tests": "Our sums gave free electrons' exact conductance within 1% in one, two and three dimensions, but they can miscount at a node or a small gap, usually upwards, unless the mesh there is very fine. Several metals' bulk conductances are within about 1% of those that a second code, our DFT code, gave by another method, and CoSi's and CuAl2's within 3%. A finer mesh moved most tested bulks' by at most about 1%. In seven films, of Cu, Ru, Mo, NiAl, MoP, CoSi and NbAs, a cutoff of 600 eV, 5 Å more vacuum, denser k-points or a finer mesh for the bands moved r²SCAN's conductance by at most 1.1%, its excess energy by 0.4% and its work function by 0.03 eV (0.7%). ", "lab_check": "The conductance hasn't been checked against measurements. The work functions missed our check, on 24 clean faces of ten elements, in films of 1.5 nm or more, against Derry, Kern and Worth's recommended values (as arXiv:1902.07811 quotes them). On average r²SCAN's were 0.28 eV (5.9%) off, PBEsol's 0.20 eV (4.2%) and RPBE's 0.41 eV (8.7%), mostly too low, where our mark was 5%. Their changes between faces were 38 to 43% off, against a mark of 35%, though about 89% had the right sign.", "results": {"r²SCAN": {"ballistic_conductance_along": {"[10-1]": {"in_quanta_of_2e2_over_h_per_nm_of_width": 8.16, "per_area_of_the_cross_section_per_fOhm_m2": 0.573, "the_bulk's_per_fOhm_m2": 0.457, "over_the_bulk's": 1.25, "quanta_with_the_chemical_potential_shifted_by_eV": {"-0.2": 9.33, "-0.1": 9.05, "+0.1": 7.53, "+0.2": 6.8}, "conductivity_over_the_bulk's_if_all_states_had_one_lifetime": 0.928}, "[1-21]": {"in_quanta_of_2e2_over_h_per_nm_of_width": 8.18, "per_area_of_the_cross_section_per_fOhm_m2": 0.575, "the_bulk's_per_fOhm_m2": 0.463, "over_the_bulk's": 1.24, "quanta_with_the_chemical_potential_shifted_by_eV": {"-0.2": 9.18, "-0.1": 9.01, "+0.1": 7.56, "+0.2": 6.86}, "conductivity_over_the_bulk's_if_all_states_had_one_lifetime": 0.928}}, "density_of_states_at_the_chemical_potential_per_eV_and_atom_of_the_conductor": 0.247, "the_bulk's_density_of_states": 0.127, "work_function_eV": 5.25, "excess_energy_eV_per_atom": 0.214, "excess_energy_per_nominal_surface_J_m2": 1.49}, "PBEsol": {"lengths_scaled_by": 0.9995, "ballistic_conductance_along": {"[10-1]": {"in_quanta_of_2e2_over_h_per_nm_of_width": 8.74, "per_area_of_the_cross_section_per_fOhm_m2": 0.614, "the_bulk's_per_fOhm_m2": 0.47, "over_the_bulk's": 1.31, "quanta_with_the_chemical_potential_shifted_by_eV": {"-0.2": 9.19, "-0.1": 9.72, "+0.1": 7.33, "+0.2": 6.33}, "conductivity_over_the_bulk's_if_all_states_had_one_lifetime": 0.913}, "[1-21]": {"in_quanta_of_2e2_over_h_per_nm_of_width": 8.75, "per_area_of_the_cross_section_per_fOhm_m2": 0.615, "the_bulk's_per_fOhm_m2": 0.477, "over_the_bulk's": 1.29, "quanta_with_the_chemical_potential_shifted_by_eV": {"-0.2": 8.99, "-0.1": 9.66, "+0.1": 7.34, "+0.2": 6.32}, "conductivity_over_the_bulk's_if_all_states_had_one_lifetime": 0.913}}, "density_of_states_at_the_chemical_potential_per_eV_and_atom_of_the_conductor": 0.325, "the_bulk's_density_of_states": 0.135, "work_function_eV": 5.15, "excess_energy_eV_per_atom": 0.226, "excess_energy_per_nominal_surface_J_m2": 1.57}, "RPBE": {"lengths_scaled_by": 1.0104, "ballistic_conductance_along": {"[10-1]": {"in_quanta_of_2e2_over_h_per_nm_of_width": 8.43, "per_area_of_the_cross_section_per_fOhm_m2": 0.586, "the_bulk's_per_fOhm_m2": 0.481, "over_the_bulk's": 1.22, "quanta_with_the_chemical_potential_shifted_by_eV": {"-0.2": 9.41, "-0.1": 9.7, "+0.1": 7.0, "+0.2": 5.99}, "conductivity_over_the_bulk's_if_all_states_had_one_lifetime": 0.838}, "[1-21]": {"in_quanta_of_2e2_over_h_per_nm_of_width": 8.45, "per_area_of_the_cross_section_per_fOhm_m2": 0.588, "the_bulk's_per_fOhm_m2": 0.487, "over_the_bulk's": 1.21, "quanta_with_the_chemical_potential_shifted_by_eV": {"-0.2": 9.21, "-0.1": 9.66, "+0.1": 7.02, "+0.2": 5.99}, "conductivity_over_the_bulk's_if_all_states_had_one_lifetime": 0.838}}, "density_of_states_at_the_chemical_potential_per_eV_and_atom_of_the_conductor": 0.335, "the_bulk's_density_of_states": 0.145, "work_function_eV": 5.02, "excess_energy_eV_per_atom": 0.182, "excess_energy_per_nominal_surface_J_m2": 1.24}, "PBEsol+SOC": {"lengths_scaled_by": 0.9995, "ballistic_conductance_along": {"[10-1]": {"in_quanta_of_2e2_over_h_per_nm_of_width": 7.64, "per_area_of_the_cross_section_per_fOhm_m2": 0.537, "the_bulk's_per_fOhm_m2": 0.342, "over_the_bulk's": 1.57, "quanta_with_the_chemical_potential_shifted_by_eV": {"-0.2": 9.14, "-0.1": 9.23, "+0.1": 6.32, "+0.2": 5.65}, "conductivity_over_the_bulk's_if_all_states_had_one_lifetime": 1.07}, "[1-21]": {"in_quanta_of_2e2_over_h_per_nm_of_width": 7.68, "per_area_of_the_cross_section_per_fOhm_m2": 0.54, "the_bulk's_per_fOhm_m2": 0.343, "over_the_bulk's": 1.57, "quanta_with_the_chemical_potential_shifted_by_eV": {"-0.2": 8.93, "-0.1": 9.16, "+0.1": 6.36, "+0.2": 5.69}, "conductivity_over_the_bulk's_if_all_states_had_one_lifetime": 1.07}}, "density_of_states_at_the_chemical_potential_per_eV_and_atom_of_the_conductor": 0.353, "the_bulk's_density_of_states": 0.122}}, "agreement_on_the_conductance_per_area": {"[10-1]": {"range_across_methods_as_percent_of_their_mean": 13, "it_is": "above the bulk's in every method"}, "[1-21]": {"range_across_methods_as_percent_of_their_mean": 13, "it_is": "above the bulk's in every method"}}, "inside_the_film": {"about": "In r²SCAN. The shares of the conductance along [10-1] weigh each state by its projections on the atoms' spheres, which favour d orbitals.", "layers": 13, "spacings_of_the_top_layers_in_the_bulk_and_here_A": [[0.849, 0.858], [0.849, 0.648], [0.849, 1.009]], "percent_of_the_conductance_by_layer_from_the_top": [["Si", 2.9], ["Os", 18.4], ["Si", 2.7], ["Os", 11.9], ["Si", 2.3], ["Os", 10.1], ["Si", 3.4], ["Os", 10.1], ["Si", 2.3], ["Os", 11.9], ["Si", 2.7], ["Os", 18.4], ["Si", 2.9]]}, "structure_in_r²SCAN": {"repeat_A": [[4.1573, 0.0, 0.0], [2.0786, 3.6003, 0.0]], "currents'_directions": {"[10-1]": [1.0, 0.0, 0.0], "[1-21]": [0.0, -1.0, 0.0]}, "atoms_A": [["Si", 0.0, 0.0, 7.583], ["Os", 2.079, 1.2, 8.441], ["Si", 4.157, 2.4, 9.089], ["Os", 0.0, 0.0, 10.098], ["Si", 2.079, 1.2, 10.892], ["Os", 4.157, 2.4, 11.756], ["Si", 0.0, 0.0, 12.6], ["Os", 2.079, 1.2, 13.444], ["Si", 4.157, 2.4, 14.308], ["Os", 0.0, 0.0, 15.102], ["Si", 2.079, 1.2, 16.111], ["Os", 4.157, 2.4, 16.759], ["Si", 0.0, 0.0, 17.617]]}, "run_times": ["r²SCAN relaxation of a bulk crystal, in VASP, 4 runs (2 atoms): 11 to 31 s each on 16 vCPUs (AMD EPYC, Intel Xeon).", "r²SCAN bands of a bulk crystal, in VASP (2 atoms): 184 s on 16 vCPUs (Intel Xeon).", "PBEsol relaxation of a bulk crystal, in VASP, 4 runs (2 atoms): 5 to 12 s each on 16 vCPUs (AMD EPYC, Intel Xeon).", "PBEsol bands of a bulk crystal, in VASP (2 atoms): 75 s on 16 vCPUs (AMD EPYC).", "RPBE relaxation of a bulk crystal, in VASP, 4 runs (2 atoms): 6 to 12 s each on 16 vCPUs (AMD EPYC, Intel Xeon).", "RPBE bands of a bulk crystal, in VASP (2 atoms): 102 s on 16 vCPUs (AMD EPYC).", "PBEsol bands with spin–orbit coupling of a bulk crystal, in VASP (2 atoms): 356 s on 16 vCPUs (AMD EPYC).", "PBEsol relaxation of a film, in VASP, 2 runs (13 atoms): 123 to 773 s each on 16 vCPUs (AMD EPYC, Intel Xeon).", "r²SCAN relaxation of a film, in VASP (13 atoms): 409 s on 16 vCPUs (AMD EPYC).", "r²SCAN single point of a film, in VASP, 2 runs (13 atoms): 202 to 273 s each on 16 vCPUs (AMD EPYC).", "r²SCAN bands of a film, in VASP (13 atoms): 2,908 s on 16 vCPUs (Intel Xeon).", "r²SCAN single point of a bulk crystal, in VASP, 2 runs (2 atoms): 27 to 67 s each on 16 vCPUs (AMD EPYC).", "PBEsol bands of a film, in VASP (13 atoms): 1,418 s on 16 vCPUs (Intel Xeon).", "PBEsol single point of a bulk crystal, in VASP, 2 runs (2 atoms): 9 to 34 s each on 16 vCPUs (AMD EPYC, Intel Xeon).", "RPBE bands of a film, in VASP (13 atoms): 1,356 s on 16 vCPUs (Intel Xeon).", "RPBE single point of a bulk crystal, in VASP, 2 runs (2 atoms): 9 to 40 s each on 16 vCPUs (AMD EPYC).", "PBEsol bands with spin–orbit coupling of a film, in VASP (13 atoms): 8,119 s on 16 vCPUs (AMD EPYC)."]}